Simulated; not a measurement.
{"material": "amorphous SiO₂/largely crystalline HfO₂ with an oxide layer of 50% In and 50% U", "family": "dipole layers between amorphous silica and largely crystalline hafnia", "design": {"dopant": "U", "codopant": "In", "share": 50}, "added_cations_1e14_per_cm2": {"In": 3.63, "U": 3.63}, "method": "Learned potentials made this structure. NEP89 quenched the two films, and PET-MAD relaxed them, and then, with every mass set to 25 u, melted the middle of the stack at 5000 K, held it at 3200 K for 4.5 ps, cooled it to 1400 K in 9 ps and then to 100 K, and relaxed it. r²SCAN at 500 eV (PAW, Γ point, dipole correction) then relaxed it for up to 12 steps, towards 0.12 eV/Å. Atoms tagged 0 stayed where the potentials put them, and those tagged 2 moved as one body. The undoped stacks' and crystalline oxides' values were calculated beforehand in the DFT code, with the same PAW files. A threshold shift is the vacuum step of a blank, which is the same stack with a layer of HfO₂, less this stack's.", "check_against_measurements": "This method missed its check: for six elements, differences between mean shifts were 0.32 V off, where 0.25 was allowed and predicting no change gives 0.44. That supports a large change's direction, and not its size. The other quantities are unchecked. No measured shift was compared for In. No measured shift was compared for U.", "limits": "There is no silicon channel, gate metal or fixed charge, and the layer was put at the interface by hand. The potentials have no explicit long-range electrostatics. PET-MAD's energies favour large dipoles more than r²SCAN's do, so it probably exaggerates differences between layers. The slab's free faces can set its gap. The melt's height is fixed by an assumed volume for each oxide, which the added thickness mostly repeats.", "note": "This is one small glass. Its step scatters from glass to glass by 0.6 to 1.2 V, depending on the layer, so only the mean of many is a prediction. A state's shares are as the DFT code divides it among the atoms, and another division would give other shares.", "zero_of_the_shifts": "The blank only adds HfO₂ to HfO₂, which should shift nothing, yet its vacuum step lies 0.26 ± 0.05 V from that of the stack with no layer, for an unknown cause. So the zero of these shifts is unsure by about that much, and those from the blank were mostly more negative than the measured ones. This layer's mean shift is negative from the blank and positive from the stack with no layer, so the calculation doesn't show which way it moves a threshold.", "threshold_shift_of_all_cells_V": {"mean": -0.14, "standard_error": 0.062, "cells": 125, "mean_from_the_stack_with_no_layer": 0.115}, "r2SCAN": {"vacuum_step_hafnia_less_silica_eV": -0.643, "slab_gap_eV": 1.031, "highest_filled_state_shares": {"O": 0.95, "Si": 0.0, "Hf": 0.05, "U": 0.0, "In": 0.0}, "lowest_empty_state_shares": {"O": 0.08, "Si": 0.0, "Hf": 0.0, "U": 0.91, "In": 0.0}, "threshold_shift_V": -0.78, "largest_force_left_eV_per_angstrom": 0.272, "dopants": {"In": {"effective_coordination_number": 4.36, "oxygen_bond_angstrom": 2.104, "share_of_its_oxygens_on_Si": 0.75, "share_of_its_oxygens_on_Hf": 0.19}, "U": {"effective_coordination_number": 5.44, "oxygen_bond_angstrom": 2.07, "share_of_its_oxygens_on_Si": 0.25, "share_of_its_oxygens_on_Hf": 0.55}}, "Si_O_Si_bridges": 40, "oxygens_on_one_Si": 16, "O_O_bonds": 0}, "structure_from_the_learned_potentials": {"cell_angstrom": [10.5, 10.5, 30.0], "elements": "O O Si O O O O O O Si Si O Si Si Si O O O Si O O O Si O O O Si Si O O Si O O O Si O Si O O Si O O O O O Si O Si O Si Si O O Si Si Si O O O O O Si O O O O Si Si O O O O Hf Hf O Hf O O Hf O Hf O O Hf Hf O Hf O Hf O O O O O O Hf O O O O O Hf O Hf O O Hf Hf O O Hf O O O O O O O O O Hf O O O O Hf O O Hf Hf Hf O O Hf O Hf Hf O O O O O Hf O O U In O O O O U O O O O O O In O In U O O O O U O In O", "tags": "10000100011111010100010000011110100100011101110110011100100100010010101011121212111122212122221111112211112121212221212212112212111122222222112211111111111111111111111111", "positions_angstrom": [[5.299, 4.381, 10.272], [2.27, 1.735, 8.505], [4.449, 5.534, 6.307], [8.019, 7.15, 5.315], [8.524, 3.012, 6.539], [9.24, 5.639, 13.28], [5.318, 6.712, 5.567], [0.569, 9.319, 8.755], [6.514, 10.289, 7.805], [2.905, 0.801, 9.677], [10.37, 5.131, 12.226], [5.74, 8.619, 9.789], [1.207, 5.187, 14.758], [2.29, 8.935, 11.227], [6.81, 8.898, 8.623], [9.351, 0.46, 15.948], [5.598, 1.404, 5.942], [8.326, 9.048, 9.255], [6.651, 0.181, 6.207], [6.735, 7.722, 7.513], [9.37, 0.597, 7.958], [2.85, 5.273, 10.319], [8.494, 4.187, 7.652], [1.124, 5.967, 8.43], [9.398, 8.479, 7.006], [2.342, 7.92, 7.284], [1.857, 1.486, 6.917], [9.461, 2.878, 10.221], [3.955, 1.6, 10.534], [0.99, 4.514, 13.26], [7.637, 1.837, 12.262], [7.057, 4.287, 8.352], [6.109, 1.636, 12.557], [2.818, 5.676, 6.213], [5.484, 4.293, 8.697], [3.516, 10.089, 14.895], [4.62, 2.615, 6.44], [8.17, 0.663, 5.77], [8.886, 5.684, 7.236], [5.24, 8.257, 11.282], [2.232, 7.757, 10.12], [4.913, 6.679, 11.423], [1.88, 10.378, 6.685], [4.008, 4.386, 12.496], [9.743, 4.08, 11.232], [1.618, 6.264, 9.978], [4.791, 5.529, 7.903], [2.134, 0.466, 14.598], [3.848, 8.994, 11.737], [1.972, 9.331, 7.919], [1.638, 6.504, 6.964], [10.491, 1.694, 10.592], [8.785, 8.413, 13.403], [4.243, 5.232, 11.145], [9.27, 1.555, 6.635], [6.573, 7.714, 5.893], [0.519, 6.197, 11.17], [0.367, 1.914, 6.358], [4.869, 4.063, 5.708], [8.347, 0.299, 12.481], [4.868, 2.918, 8.041], [9.285, 6.987, 6.353], [3.149, 9.836, 8.911], [7.987, 2.334, 10.737], [9.59, 3.572, 8.68], [6.321, 9.27, 5.42], [7.615, 9.434, 13.145], [9.541, 9.507, 8.262], [1.945, 0.01, 10.804], [3.066, 2.214, 6.12], [1.365, 6.78, 14.629], [0.346, 6.641, 5.962], [5.016, 5.173, 20.399], [8.414, 5.034, 20.191], [10.172, 0.616, 20.988], [3.128, 0.86, 23.148], [3.098, 0.782, 21.044], [8.378, 9.952, 22.669], [3.14, 7.693, 18.515], [6.626, 7.547, 24.682], [8.336, 1.223, 20.122], [7.09, 1.604, 18.446], [8.303, 6.786, 18.636], [3.673, 0.334, 17.0], [10.127, 6.108, 23.159], [3.124, 4.734, 24.633], [8.381, 3.443, 24.256], [6.413, 8.744, 12.274], [4.879, 8.695, 24.253], [7.324, 9.131, 17.127], [1.379, 7.224, 22.867], [4.876, 1.979, 22.862], [4.878, 7.226, 22.864], [3.126, 9.984, 24.616], [10.089, 5.936, 21.062], [4.968, 9.973, 20.56], [3.116, 5.841, 20.895], [1.901, 1.02, 16.114], [6.703, 4.557, 18.987], [10.022, 4.872, 18.78], [10.126, 7.546, 24.682], [3.128, 6.107, 23.159], [1.581, 0.712, 18.822], [1.239, 5.263, 20.141], [1.61, 6.416, 18.451], [6.564, 0.723, 21.007], [6.627, 6.11, 23.156], [3.097, 2.137, 19.439], [10.132, 2.294, 24.676], [7.435, 2.839, 16.172], [8.378, 8.698, 24.254], [6.22, 8.675, 19.849], [8.383, 4.702, 22.676], [1.382, 1.978, 22.857], [1.373, 9.95, 22.669], [9.235, 0.243, 18.451], [6.63, 9.99, 24.625], [6.802, 9.813, 14.52], [4.883, 9.951, 22.67], [10.132, 4.736, 24.633], [1.382, 10.082, 20.583], [3.128, 2.29, 24.682], [4.71, 3.291, 19.785], [2.558, 4.632, 15.407], [4.873, 4.7, 22.677], [4.877, 3.443, 24.258], [6.712, 5.954, 21.069], [6.628, 4.737, 24.627], [9.807, 6.227, 17.373], [6.509, 7.662, 18.266], [5.866, 3.171, 17.859], [3.136, 8.763, 20.191], [8.376, 7.227, 22.865], [10.13, 0.859, 23.149], [6.628, 2.296, 24.678], [1.378, 8.694, 24.254], [6.628, 0.861, 23.151], [3.13, 7.544, 24.685], [10.127, 9.988, 24.624], [8.379, 1.978, 22.863], [8.62, 3.086, 20.327], [3.859, 2.342, 17.554], [1.38, 3.443, 24.255], [1.378, 4.699, 22.674], [2.304, 1.379, 13.261], [7.535, 0.582, 16.499], [5.113, 8.702, 15.078], [0.515, 8.867, 19.259], [1.064, 8.815, 12.257], [0.685, 10.264, 14.258], [8.171, 5.82, 16.14], [4.549, 4.755, 14.72], [1.735, 3.422, 19.866], [4.362, 0.298, 18.887], [4.685, 6.754, 14.615], [5.346, 4.642, 16.577], [10.432, 4.818, 15.753], [4.48, 2.852, 14.559], [0.379, 0.501, 12.199], [10.233, 8.176, 16.574], [4.152, 2.171, 12.494], [8.329, 4.35, 14.795], [4.736, 8.436, 17.142], [6.588, 4.709, 13.969], [4.786, 6.522, 18.858], [8.445, 2.743, 13.406], [0.338, 9.938, 17.528], [5.586, 0.683, 16.399], [0.114, 8.223, 14.136], [2.303, 9.164, 17.288]]}, "structure_after_r2SCAN": {"cell_angstrom": [10.5, 10.5, 30.0], "elements": "O O Si O O O O O O Si Si O Si Si Si O O O Si O O O Si O O O Si Si O O Si O O O Si O Si O O Si O O O O O Si O Si O Si Si O O Si Si Si O O O O O Si O O O O Si Si O O O O Hf Hf O Hf O O Hf O Hf O O Hf Hf O Hf O Hf O O O O O O Hf O O O O O Hf O Hf O O Hf Hf O O Hf O O O O O O O O O Hf O O O O Hf O O Hf Hf Hf O O Hf O Hf Hf O O O O O Hf O O U In O O O O U O O O O O O In O In U O O O O U O In O", "tags": "10000100011111010100010000011110100100011101110110011100100100010010101011121212111122212122221111112211112121212221212212112212111122222222112211111111111111111111111111", "positions_angstrom": [[5.265, 4.43, 10.264], [2.27, 1.735, 8.505], [4.449, 5.534, 6.307], [8.019, 7.15, 5.315], [8.524, 3.012, 6.539], [9.154, 5.571, 12.976], [5.318, 6.712, 5.567], [0.569, 9.319, 8.755], [6.514, 10.289, 7.805], [2.936, 0.804, 9.664], [10.473, 5.123, 12.136], [5.723, 8.672, 9.786], [1.227, 5.638, 14.798], [2.212, 8.986, 11.246], [6.81, 8.898, 8.623], [9.251, 0.596, 15.832], [5.598, 1.404, 5.942], [8.325, 9.038, 9.252], [6.651, 0.181, 6.207], [6.735, 7.722, 7.513], [9.37, 0.597, 7.958], [2.823, 5.345, 10.323], [8.494, 4.187, 7.652], [1.124, 5.967, 8.43], [9.398, 8.479, 7.006], [2.342, 7.92, 7.284], [1.857, 1.486, 6.917], [9.533, 2.881, 10.21], [4.011, 1.58, 10.512], [1.102, 4.966, 13.299], [7.604, 2.069, 12.288], [7.057, 4.287, 8.352], [6.069, 1.999, 12.591], [2.818, 5.676, 6.213], [5.484, 4.293, 8.697], [3.352, 10.49, 14.766], [4.62, 2.615, 6.44], [8.17, 0.663, 5.77], [8.886, 5.684, 7.236], [5.192, 8.35, 11.278], [2.182, 7.801, 10.147], [4.924, 6.761, 11.396], [1.88, 10.378, 6.685], [3.98, 4.524, 12.47], [10.359, 3.758, 11.3], [1.586, 6.312, 9.952], [4.791, 5.529, 7.903], [1.977, 0.855, 14.426], [3.774, 9.027, 11.759], [1.972, 9.331, 7.919], [1.638, 6.504, 6.964], [10.21, 1.43, 10.332], [8.626, 8.628, 13.489], [4.234, 5.337, 11.108], [9.27, 1.555, 6.635], [6.573, 7.714, 5.893], [0.36, 6.209, 10.994], [0.367, 1.914, 6.358], [4.869, 4.063, 5.708], [8.184, 0.484, 12.453], [4.868, 2.918, 8.041], [9.285, 6.987, 6.353], [3.149, 9.836, 8.911], [8.02, 2.701, 10.835], [9.59, 3.572, 8.68], [6.321, 9.27, 5.42], [7.457, 9.653, 13.186], [9.541, 9.507, 8.262], [1.94, 0.07, 10.794], [3.066, 2.214, 6.12], [1.381, 7.23, 14.69], [0.346, 6.641, 5.962], [4.65, 5.74, 20.339], [8.041, 5.623, 20.117], [9.845, 1.233, 20.848], [2.754, 1.567, 23.002], [2.698, 1.402, 20.888], [8.004, 10.658, 22.523], [2.797, 8.21, 18.436], [6.253, 8.254, 24.536], [8.026, 1.818, 20.048], [6.754, 2.139, 18.382], [7.92, 7.232, 18.429], [3.468, 0.863, 16.848], [9.754, 6.814, 23.013], [2.75, 5.44, 24.487], [8.007, 4.15, 24.109], [6.309, 8.907, 12.29], [4.505, 9.401, 24.107], [7.075, 9.708, 17.181], [1.005, 7.93, 22.721], [4.503, 2.685, 22.716], [4.504, 7.933, 22.718], [2.752, 10.691, 24.47], [9.7, 6.629, 20.921], [4.618, 10.617, 20.452], [2.752, 6.51, 20.754], [1.69, 1.464, 15.906], [6.278, 4.995, 19.068], [9.69, 5.402, 18.738], [9.752, 8.253, 24.536], [2.754, 6.814, 23.013], [1.184, 1.258, 18.68], [0.87, 5.857, 20.117], [1.244, 6.966, 18.369], [6.188, 1.39, 20.867], [6.253, 6.817, 23.01], [2.58, 2.705, 19.274], [9.758, 3.0, 24.53], [7.667, 3.001, 16.026], [8.004, 9.404, 24.108], [5.855, 9.285, 19.784], [8.009, 5.409, 22.53], [1.008, 2.684, 22.711], [1.0, 10.656, 22.523], [8.917, 0.915, 18.275], [6.256, 10.696, 24.479], [6.595, 10.09, 14.512], [4.51, 10.657, 22.524], [9.759, 5.442, 24.487], [1.025, 10.642, 20.454], [2.754, 2.997, 24.536], [4.189, 3.861, 19.719], [2.558, 5.076, 15.486], [4.5, 5.406, 22.53], [4.504, 4.15, 24.111], [6.335, 6.646, 20.91], [6.255, 5.443, 24.481], [9.555, 6.67, 17.282], [6.154, 8.193, 18.262], [5.391, 3.564, 18.018], [2.774, 9.37, 20.05], [8.003, 7.933, 22.719], [9.756, 1.565, 23.003], [6.254, 3.003, 24.532], [1.004, 9.4, 24.107], [6.254, 1.568, 23.004], [2.757, 8.25, 24.539], [9.754, 10.694, 24.478], [8.006, 2.684, 22.716], [8.317, 3.672, 20.223], [3.431, 2.877, 17.437], [1.007, 4.149, 24.109], [1.004, 5.405, 22.528], [2.18, 1.73, 13.081], [7.344, 1.046, 16.512], [4.846, 9.005, 14.959], [0.104, 9.459, 19.093], [0.933, 8.89, 12.215], [0.574, 10.581, 14.072], [8.049, 6.058, 15.947], [4.504, 4.996, 14.66], [1.294, 4.01, 19.794], [4.047, 0.913, 18.757], [4.653, 6.995, 14.529], [5.371, 4.834, 16.492], [10.379, 5.273, 15.685], [4.298, 3.119, 14.561], [0.259, 0.569, 12.045], [10.04, 8.567, 16.477], [4.091, 2.356, 12.422], [8.344, 4.566, 14.68], [4.506, 8.941, 17.044], [6.565, 4.836, 13.908], [4.456, 7.041, 18.74], [8.502, 2.89, 13.428], [0.042, 10.457, 17.345], [5.365, 1.28, 16.287], [-0.015, 8.544, 14.177], [2.076, 9.695, 17.2]]}, "run_times": ["melt and quench of 2 cells with the learned potential PET-MAD, 64 runs (170 atoms): 2,720 to 5,560 s each on 4 vCPUs (AMD EPYC, Intel Xeon).", "r²SCAN relaxation, 128 runs (170 atoms): 458 to 3,159 s each on 16 vCPUs (AMD EPYC, Intel Xeon).", "HSE06 single point, 4 runs (170 atoms): 828 to 1,350 s each on 16 vCPUs (AMD EPYC, Intel Xeon)."]}